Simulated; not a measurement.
{"formula": "SrV3O8", "space_group": "C2/m", "property": "electronic permittivity and Born charges", "method": {"name": "HSE06 perturbation theory, with the ions held, on the structure from r²SCAN+U (U = 1 eV on V), in its magnetic order", "program": "dft", "known_error": "In our tests of HSE06 on 15 magnetic insulators, beside four in which it gave no value or didn't finish, the electronic permittivity was typically 6% from the measured one, and no crystal's mean error was much over 10%, except in two compounds of Eu, whose values were 20 and 51% too high."}, "notes": ["The indices and the reflectance, at normal incidence, hold well below the gap and above the vibrations, and the polarisability is by Clausius and Mossotti's relation. A single permittivity is a mean over directions, and the single index and the reflectance follow from the mean electronic permittivity. The principal indices are listed lowest first, and the birefringence is their spread.", "Tensors have x along a and y in the plane of a and b, and a Born tensor is that of the atom at its site's listed position, with a row for each direction of the field. An element's sites are numbered in the structure's order.", "The structure's stability wasn't tested in HSE06.", "The remaining notes are on the crystal's structure and ground state.", "r²SCAN+U can choose the wrong magnetic order, or give one to a crystal that really has none.", "A U can give moments to a compound with one d electron that really has none, as it does the metal SrVO₃, and VO₂, whose ions really pair."], "caution": "Some of these results are doubtful; see the notes after them.", "values": {"electronic_permittivity": 4.12, "refractive_index": 2.03, "principal_refractive_indices": [1.905, 2.08, 2.098], "birefringence": 0.194, "reflectance_below_the_gap": 0.115, "electronic_polarisability_Å3_per_formula_unit": 20.6, "electronic_permittivity_tensor": [[4.37, 0, 0.14], [0, 4.33, 0], [0.14, 0, 3.66]], "born_charges_e": [{"site": "Sr", "mean": 2.72, "tensor": [[2.36, 0, 0.52], [0, 2.51, 0], [-0.46, 0, 3.29]]}, {"site": "V1", "mean": 6.59, "tensor": [[8.67, 0, -1.74], [0, 6.76, 0], [2.05, 0, 4.34]]}, {"site": "V2", "mean": 4.62, "tensor": [[4.86, 0, 1.15], [0, 5.09, 0], [-0.15, 0, 3.9]]}, {"site": "O1", "mean": -2.74, "tensor": [[-5.47, 0, -2.1], [0, -0.99, 0], [-2.06, 0, -1.77]]}, {"site": "O2", "mean": -1.65, "tensor": [[-1.31, 0, 0.44], [0, -0.79, 0], [1.08, 0, -2.86]]}, {"site": "O3", "mean": -2.44, "tensor": [[-1.8, 1.75, 0.56], [1.5, -3.97, -1.04], [0.17, -0.77, -1.54]]}]}, "structure": {"cell": {"a": 8.429, "b": 5.587, "c": 7.197, "beta": 93.03}, "sites": [["Sr", "2a", 0, 0, 0], ["V", "2c", 0, 0, 0.5], ["V", "4i", 0.3689, 0, 0.7169], ["O", "4i", 0.2158, 0, 0.5473], ["O", "4i", 0.3, 0, 0.927], ["O", "8j", -0.0198, 0.2412, 0.697]], "relaxed_in": "r²SCAN+U (U = 1 eV on V)", "starting_structure": "a calculated one from the Open Quantum Materials Database"}, "ground_state": {"method": "r²SCAN+U", "program": "dft", "energy_above_hull_meV_per_atom": 10, "magnetic_order": "ferromagnetic", "kind_of_order_is_decided_in_this_method": false}, "notes_on_the_results": {"notes": ["Where the gap without exact exchange is narrow or closed, as it is here, HSE06's electronic permittivity can be far off.", "The remaining notes are on the crystal's structure and ground state.", "The magnetic order is undecided, since the lowest states are too close to rank with confidence.", "The gap depends on the order: in r²SCAN+U and on the same k-points, another state, with opposed spins and no net moment, has a gap that is 0.17 eV wider."]}, "run_times": {"this_property": ["HSE06 single point (12 atoms, 48 k-points, spin-polarised): 2.3 min on 16 vCPUs (AMD EPYC).", "HSE06 DFPT permittivity and Born charges with their ground state (12 atoms, 48 k-points, 4×4×4 k-mesh for the field's response in a reduced basis, 288-point k-mesh for the sum of the electric susceptibility, 3×3×3 k-mesh for the exact exchange in that response, spin-polarised): 69 min on 32 vCPUs (AMD EPYC).", "Together these used 37 vCPU-hours."]}}